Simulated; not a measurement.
{"formula": "MgZnAl", "space_group": "Pnma", "property": "relaxed structure and formation energy", "method": {"name": "r²SCAN", "program": "dft", "known_error": "On alloys and other crystals with few anions or none in our tests, it missed measured formation enthalpies by 0.05 eV per atom and volumes by 1.5% on average. Its competing phases and elements may have used one too. Put on one zero, their energies agreed within 0.13 meV per atom in nine of ten, but about one magnetic run in fifty ended in another state."}, "notes": ["A learned potential took the relaxation's first steps, and DFT finished it. No distortion of lower symmetry was looked for, except any that an order of spins or orbitals brings, so the crystal may be unstable against one.", "The hull is built from a list of measured and predicted phases of these elements, in the same method. Most of those were relaxed by a learned potential and then loosely by DFT, which in a few left the potential's cell as it was.", "The states at the Fermi level are averaged over about 0.1 eV.", "The formation energy is relative to hcp Mg, hcp Zn and fcc Al."], "caution": "Some of these results are doubtful; see the notes after them.", "values": {"formation_energy_eV_per_atom": -0.087, "energy_above_hull_meV_per_atom": 2, "cohesive_energy_eV_per_atom": 2.34, "band_gap_eV": 0.0, "states_at_fermi_level_per_eV_per_atom": 0.26, "unenhanced_sommerfeld_coefficient_mJ_per_K2_per_mol_of_atoms": 0.61, "density_g_per_cm3": 3.67, "volume_Å3_per_atom": 17.57, "magnetic_order": "none", "dimensions_of_bonding": 3, "is_polar": false, "nearest_neighbours_Å": {"Zn–Al": 2.55, "Mg–Zn": 2.84}, "neighbours": {"Mg": "5 Zn (1 at 2.84, 2 at 2.85 and 2 at 2.88 Å), 6 Al at 3.03 to 3.23 Å and 2 Mg at 3.33 Å", "Zn": "4 Al (1 at 2.55, 2 at 2.58 and 1 at 2.64 Å) and 5 Mg (1 at 2.84, 2 at 2.85 and 2 at 2.88 Å)", "Al": "4 Zn (1 at 2.55, 2 at 2.58 and 1 at 2.64 Å), 2 Al at 2.90 Å and 6 Mg at 3.03 to 3.23 Å [distorted cuboctahedron]"}, "shortest_distances_of_other_pairs_Å": {"Zn–Zn": 3.74}, "lowest_mixture_of_other_formulas": [{"formula": "MgAl2", "space_group": "P6_3/mmc", "share_of_atoms": 0.5, "formation_energy_eV_per_atom": -0.012, "structure_is_from": "the Materials Project"}, {"formula": "MgZn2", "space_group": "P6_3/mmc", "share_of_atoms": 0.5, "formation_energy_eV_per_atom": -0.165, "structure_is_from": "the Materials Project"}], "energy_above_that_mixture_meV_per_atom": 2}, "structure": {"cell": {"a": 6.666, "b": 4.091, "c": 7.733}, "sites": [["Mg", "4c", 0.0315, 0.25, 0.1676], ["Zn", "4c", 0.2635, 0.25, 0.8602], ["Al", "4c", 0.1444, 0.25, 0.5473]], "relaxed_in": "r²SCAN", "before_relaxation": {"source": "a guess, made by putting other elements into another crystal's structure, and relaxing or resizing it with learned potentials", "space_group": "Pnma", "cell": {"a": 6.652, "b": 4.08, "c": 7.745}, "sites": [["Mg", "4c", 0.0325, 0.25, 0.1657], ["Zn", "4c", 0.2639, 0.25, 0.857], ["Al", "4c", 0.1424, 0.25, 0.5461]]}}, "notes_on_the_results": {"notes": ["Learned potentials relaxed some other structures of this formula and put them higher, and DFT didn't calculate them, so one may still be lower. The nearest is in space group P-62m, and is estimated to lie about 20 meV per atom higher.", "The relaxed crystal is itself among the listed phases, one built by analogy with a form of CaAuAl.", "No lower state came from starting with parallel spins."]}, "run_times": {"relaxation_and_ground_state": ["The learned potential PET-MAD, first guess at the structure, which DFT may not use (12 atoms): 11 s on 4 vCPUs (AMD EPYC).", "r²SCAN single point, 5 runs (12 atoms): from 10 s (168 k-points, light settings) to 21 s (420 k-points) on 4 vCPUs (AMD EPYC), summing to 81 s.", "r²SCAN relaxation, 2 runs (12 atoms): 10 s (200 k-points, 5 steps) and 13 s (420 k-points, 6 steps) on 16 vCPUs.", "r²SCAN single point with band energies (12 atoms, 224 k-points, bands at 198 k-points): 11 s on 16 vCPUs (AMD EPYC).", "Together these used 15 vCPU-minutes."]}}